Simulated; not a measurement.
{"formula": "HgCd3Te4", "space_group": "I-42m", "property": "point defect", "of": {"defect": "Hg vacancy"}, "method": {"name": "HSE06 supercell at one k-point, with the atoms held where r²SCAN+rVV10 left them after a search in PBEsol, and corrected for its size", "program": "VASP 6.6.1, with our DFT code for the band gap and the permittivities, and pydefect 0.10.1 for the correction", "known_error": "This sort of defect wasn't checked systematically, but donors' levels deeper than 0.1 eV were 0.3 eV from measured ones on average, and anion vacancies' 0.5 eV; it binds localised holes less deeply than our study in r²SCAN, by up to 2 eV in the widest gaps."}, "notes": ["Charges from +4 to −2 were calculated, in a supercell of 48 atoms whose images lie 12.2 Å apart. There, at one mean-value k-point, away from Γ, VASP relaxed 24 defect structures with PBEsol, and then, with r²SCAN+rVV10, the best at each charge that the defect held. A relaxation stops, often at its first step in the second functional, once it is predicted to gain under 4 meV more in the first or 8 meV in the second, and that gain is counted. One that runs out of steps may have up to 50 meV left. The size correction (after Kumagai and Oba) uses a static permittivity of 12.9.", "The remaining notes are on the crystal's structure and ground state.", "Without spin–orbit coupling, a narrow gap in r²SCAN+rVV10 of a compound of Sb, Te, Hg or Tl can be too wide as well as too narrow.", "With spin–orbit coupling a gap in r²SCAN+rVV10 is usually too narrow, so it needn't be nearer the real one than the gap without."], "caution": "Some of these results are doubtful; see the notes after them.", "structure": {"cell": {"a": 6.518, "c": 13.042}, "sites": [["Hg", "2a", 0, 0, 0], ["Cd", "2b", 0, 0, 0.5], ["Cd", "4d", 0, 0.5, 0.25], ["Te", "8i", 0.2494, 0.2494, 0.3747]], "relaxed_in": "r²SCAN+rVV10", "starting_structure": "a calculated one from the Alexandria database"}, "values": {"host_band_gap_eV": 1.15, "stable_charges": null, "transition_levels": [{"charges": "+2/0", "above_valence_band_eV": null, "below_conduction_band_eV": null}, {"charges": "0/-2", "above_valence_band_eV": null, "below_conduction_band_eV": null}]}, "ground_state": {"method": "r²SCAN+rVV10", "program": "our DFT code", "energy_above_hull_meV_per_atom": 3, "magnetic_order": "none"}, "notes_on_the_results": {"notes": ["VASP then ran HSE06 on five of the defect's structures and on the perfect cell, with the atoms held. Those are the states that were stable in r²SCAN or might become so, and the hybrid hasn't tested any other charge. The valence-band top is the perfect cell's highest level, moved by r²SCAN's step from its k-point to the true top, and the gap of 1.1 eV is HSE06's by our DFT code. These values leave out spin–orbit coupling, which narrows the ground state's gap by 0.25 eV.", "A carrier that is widely spread in r²SCAN isn't shown to be localised in the hybrid. In so small a cell its exchange with itself and the size correction then make its level too deep, so that isn't settled. In our tests such acceptors came out 0.15 to 0.35 eV deeper than measured.", "The study in r²SCAN doesn't give +2 as a stable charge. In the hybrid, our test of the orbitals doesn't show the last carriers there to be the band's own. They may still lie largely on the host's atoms, so that charge is less sure.", "As the Fermi level rises through the gap, the defect's charge seems to go from +2 to 0, then −2. (+2/0) isn't settled, and came out 0.27 eV above the valence-band top and 0.88 eV below the conduction-band bottom. It takes more than one electron at once, and there the charge +1 lies at most 0.27 eV higher (which is what a free hole adds to the charge of 0), so the size of any negative U isn't known. (0/−2) isn't settled, and came out 0.38 eV above the valence-band top and 0.77 eV below the conduction-band bottom. It takes more than one electron at once, but there the charge −1 lies 0.06 eV higher, so near that a negative U isn't shown.", "Counting from the valence-band top, the study from r²SCAN+rVV10's energies, in the same gap, has (+2/−1) unsettled at 0.05 eV; (−1/−2) at 0.43 eV. That study's energy at a charge of −1 isn't plain r²SCAN's, whose self-interaction tends to spread a carrier. The trapped hole's energy is taken from its orbital, as calculated in the same structure without that carrier. Not all of that study's levels are settled.", "At a charge of −2, its 4 nearest Te (at first 2.83 Å away) move about 0.3 Å inwards. At a charge of 0, its 4 nearest Te (at first 2.83 Å away) move by 0.3 to 0.7 Å inwards, and two Te have formed a bond of 2.80 Å. At a charge of +2, one Te atom nearby moves 3.5 Å, into the empty site, and then has 3 Te at 2.91 to 2.96 Å.", "With self-interaction taken out, the study in r²SCAN traps a hole 0.43 eV from the valence-band top, at a charge of −1. Methods can differ by half an eV or more on such a carrier, even on one structure.", "At a charge of 0 or above, the vacancy's holes can bond the anions around it in many ways. So further starting structures brought those anions together, or moved one towards the empty site. The most promising new structures, if any, were also relaxed in r²SCAN+rVV10, and count where it finds them clearly lower. A still lower one isn't ruled out. That near the valence-band top, and at so high a charge, (+2/0) may not lie in the gap at all, given the error of the correction for the cell's size.", "At a charge of +2 it has in effect become Te on Hg's site beside a vacancy of Te. No barrier to that change was calculated, so a plain vacancy may persist, with other levels. Only the nearest neighbours are listed, so longer bonds may be left out.", "Another form of this crystal is 1 meV per atom lower, so this one may be unstable to a distortion that this supercell can't hold."]}, "run_times": {"this_property": ["Our DFT code, r²SCAN single point, 2 runs (8 atoms): 5 s (32 k-points) and 15 s (147 k-points) on 4 vCPUs (Intel Xeon 6975P-C).", "Our DFT code, r²SCAN single point with band energies, 3 runs (8 atoms, 75 k-points): from 7 s (bands at 4 k-points) to 22 s (bands at 61 k-points) on 4 vCPUs (AMD EPYC), summing to 49 s.", "Our DFT code, HSE06 single point (8 atoms, 75 k-points): 80 s on 16 vCPUs (Intel Xeon).", "Our DFT code, r²SCAN DFPT Γ-point phonons, permittivity and Born charges with their ground state (8 atoms, 147 k-points, further k-points of its own for the field's response): 69 s on 16 vCPUs (AMD EPYC).", "pydefect, finite-size charge corrections, 37 runs: 2 to 3 s each on 4 vCPUs, summing to 80 s.", "Its runs, timed or not, include those on the perfect crystal, and the semilocal search for the defect's structures."]}}